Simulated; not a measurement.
{"formula": "Y3RuRh2", "space_group": "Cmmm", "property": "plasma frequency and Fermi velocity", "method": {"name": "r²SCAN", "program": "The DFT code and BoltzTraP2 26.3.1", "known_error": "In our tests on 28 metals, its plasma frequencies missed the measured ones by 13% in the median and were mostly too high, most of all in the magnets Fe and FeSn, at 1.7 and 2.6 times the measured."}, "notes": ["BoltzTraP2 interpolated the bands from 1050 irreducible k-points. The sums over the Fermi surface are at 300 K, without spin–orbit coupling. The plasma frequency is Drude's, unscreened. All electrons are taken to have one mean free path λ, which isn't calculated. Correlations that make electrons heavier are left out."], "structure": {"cell": {"a": 4.818, "b": 14.451, "c": 6.812}, "sites": [["Y", "4k", 0, 0, 0.2481], ["Y", "8n", 0, 0.3325, 0.2475], ["Ru", "4i", 0, 0.1664, 0], ["Rh", "2b", 0.5, 0, 0], ["Rh", "2c", 0.5, 0, 0.5], ["Rh", "4j", 0, 0.1659, 0.5]], "relaxed_in": "r²SCAN", "starting_structure": "a calculated one from the Alexandria database"}, "values": {"plasma_frequency_eV": 4.9, "rms_fermi_velocity_1e5_m_per_s": 7.13, "resistivity_times_mean_free_path_1e-16_ohm_m2": 15.3, "lowest_plasma_frequency_eV": 4.86, "highest_plasma_frequency_eV": 4.94, "resistivity_times_mean_free_path_along_best_axis_1e-16_ohm_m2": 15.0, "resistivity_times_mean_free_path_along_worst_axis_1e-16_ohm_m2": 15.7}, "ground_state": {"method": "r²SCAN", "program": "dft", "energy_above_hull_meV_per_atom": 0, "magnetic_order": "none"}, "notes_on_the_results": {"notes": ["The plasma frequency is 4.94 eV along b, 4.89 along c and 4.86 along a, with a root mean square of 4.90. On their own k-mesh, these sums have 0.36 states per eV and atom at the Fermi level.", "The resistivity times λ is 15.0 × 10⁻¹⁶ Ω m² along c, 15.3 along b and 15.7 along a, with a harmonic mean of 15.3."]}, "run_times": {"this_property": ["r²SCAN single point with band energies, 7 runs (12 atoms, 192 k-points): from 11 s (bands at 70 k-points) to 39 s (bands at 1,050 k-points) on 16 vCPUs (AMD EPYC), summing to 2.5 min.", "BoltzTraP2, band interpolation and Boltzmann transport, 4 runs (12 atoms, 8 bands): from 5 s (70 irreducible k-points) to 12 s (1,050 irreducible k-points) on 4 vCPUs, summing to 33 s.", "Together these used 43 vCPU-minutes."]}}